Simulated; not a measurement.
{"formula": "SrPt2Sb2", "space_group": "P4/nmm", "property": "Raman spectrum", "method": {"name": "harmonic modes at Γ, from force constants by perturbation theory in r²SCAN", "program": "The DFT code, with our own scripts for the modes and their symmetries", "known_error": "In our tests on 8 metals, half of 23 measured Raman lines were met within 2.1%, but three were 13 to 15% off; none of those crystals had an imaginary mode at Γ."}, "notes": ["Only a few kinds of bond are examined in naming a mode's motion, so it may also stretch others.", "The lines' areas aren't calculated.", "A negative frequency is an imaginary one.", "The k-points can move a metal's low modes far: in our tests a denser mesh raised one by half in one metal, and made a large imaginary one real in another.", "The values leave out spin–orbit coupling."], "caution": "Some of these results are doubtful; see the notes after them.", "structure": {"origin_choice": 2, "cell": {"a": 4.71, "c": 10.55}, "sites": [["Sr", "2c", 0.25, 0.25, 0.2402], ["Pt", "2a", 0.75, 0.25, 0], ["Pt", "2c", 0.25, 0.25, 0.6239], ["Sb", "2b", 0.75, 0.25, 0.5], ["Sb", "2c", 0.25, 0.25, 0.8743]], "relaxed_in": "r²SCAN", "starting_structure": "a calculated one from the Materials Cloud three-dimensional crystals database, as copied in the data set Massive Atomic Diversity"}, "values": {"lines_allowed_by_symmetry": 10, "strongest_line_cm-1": null, "strongest_line_percent_of_area": null, "strongest_line_efficiency_1e-9_per_cm_per_sr": null, "total_efficiency_1e-9_per_cm_per_sr": null, "lines": [{"frequency_cm-1": -48, "symmetry": "Eg", "kinetic_energy_and_motion": "Pt 75%, Sb 24%"}, {"frequency_cm-1": 59, "symmetry": "Eg", "kinetic_energy_and_motion": "Pt 83%, Sb 17%"}, {"frequency_cm-1": 70, "symmetry": "B1g", "kinetic_energy_and_motion": "Pt 100%"}, {"frequency_cm-1": 86, "symmetry": "Eg", "kinetic_energy_and_motion": "Sr 93%"}, {"frequency_cm-1": 97, "symmetry": "A1g", "kinetic_energy_and_motion": "Pt 72%, Sb 15%"}, {"frequency_cm-1": 105, "symmetry": "A1g", "kinetic_energy_and_motion": "Sr 86%"}, {"frequency_cm-1": 112, "symmetry": "B1g", "kinetic_energy_and_motion": "Sb 100%"}, {"frequency_cm-1": 153, "symmetry": "Eg", "kinetic_energy_and_motion": "Sb 73%, Pt 23%; stretches Pt–Sb"}, {"frequency_cm-1": 174, "symmetry": "Eg", "kinetic_energy_and_motion": "Sb 82%, Pt 16%; stretches Pt–Sb"}, {"frequency_cm-1": 179, "symmetry": "A1g", "kinetic_energy_and_motion": "Sb 85%; stretches Pt–Sb"}], "optical_modes_by_where_symmetry_allows_them": {"Raman": "3A1g + 2B1g + 5Eg", "infrared": "4A2u + 4Eu"}}, "ground_state": {"method": "r²SCAN", "program": "dft", "energy_above_hull_meV_per_atom": 2, "magnetic_order": "none"}, "notes_on_the_results": {"notes": ["In r²SCAN the crystal has no gap, so any laser would be in resonance.", "An imaginary frequency means that in r²SCAN the crystal would distort along that vibration. Moving the atoms along the vibration at 48i cm⁻¹ would lower the space group to C2/m or P2_1/m, or further, depending on how its components are combined.", "Its harmonic spectrum, by frozen waves, has a mode of 48i cm⁻¹ at Z, so the crystal may distort at 0 K, and all of this is for the undistorted structure."]}, "run_times": {"this_property": ["r²SCAN DFPT Γ-point phonons with their ground state (10 atoms, 384 k-points): 7.2 min on 16 vCPUs (AMD EPYC)."]}}